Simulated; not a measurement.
{"formula": "WS2", "space_group": "R3m", "property": "effective masses", "method": {"name": "r²SCAN+rVV10 without spin–orbit coupling or phonons, as the bare bands' conductivity masses, averaged over each edge's carriers at 300 K", "program": "The DFT code and BoltzTraP2 26.3.1", "known_error": "In our tests against HSE06 with spin–orbit coupling, r²SCAN's mean masses were 8% off for the electrons of 12 semiconductors and 13% off for the holes of nine, which were mostly too light."}, "notes": ["A carrier's mass is the harmonic mean over directions.", "The distance to the next band is the least at one k-point, among the states within 0.1 eV of the edge.", "Spin–orbit coupling on its heavy atoms can change the masses markedly.", "Coordinates of k are in the reciprocal axes of the conventional cell.", "The remaining notes are on the crystal's structure and ground state.", "The gap in r²SCAN+rVV10 is typically 20 to 30% too narrow, by our tests.", "With spin–orbit coupling a gap in r²SCAN+rVV10 is usually too narrow, so it needn't be nearer the real one than the gap without."], "values": {"electron_mass_mₑ": 0.59, "electron_masses_by_direction_mₑ": {"in the ab plane": 0.63, "along c": 0.54}, "electron_density_of_states_mass_mₑ": 2.0, "effective_density_of_conduction_states_at_300_K_per_cm3": 7e+19, "conduction_bottom_at": "near k = (0.17, 0.17, 0)", "distance_to_the_next_conduction_band_eV": 0.88, "hole_mass_mₑ": 0.67, "hole_masses_by_direction_mₑ": {"in the ab plane": 0.64, "along c": 0.74}, "hole_density_of_states_mass_mₑ": 0.66, "effective_density_of_valence_states_at_300_K_per_cm3": 1.4e+19, "valence_top_at": "zone-boundary point k = (0, 0, 1.5)", "distance_to_the_next_valence_band_eV": 2.29}, "measured": ["Measured on WS2 (single layer, P63/mmc): hole mass 0.4 m_e (monolayer, film, 110 K, ARPES).", "Measured on WS2 (single-layer 2H, P63/mmc): hole mass 0.45 m_e (monolayer, doped, 85 K, ARPES).", "Measured on WS2 (single layer, P63/mmc): hole mass 0.39 m_e (monolayer, film, 300 K, parabolic fit of ARPES bands)."], "structure": {"cell": {"a": 3.172, "c": 18.713}, "sites": [["W", "3a", 0, 0, 0], ["S", "3a", 0, 0, 0.2499], ["S", "3a", 0, 0, 0.4168]], "relaxed_in": "r²SCAN+rVV10", "starting_structure": "a measured one from the Crystallography Open Database"}, "ground_state": {"method": "r²SCAN+rVV10", "program": "dft", "energy_above_hull_meV_per_atom": 0, "magnetic_order": "none"}, "run_times": {"this_property": ["r²SCAN+rVV10 single point with band energies, 6 runs (3 atoms, 196 k-points): from 6 s (bands at 1 k-point) to 12 s (bands at 246 k-points) on 4 vCPUs (AMD EPYC), summing to 53 s.", "BoltzTraP2, band interpolation and Boltzmann transport (3 atoms, 2 bands, 621 irreducible k-points): 12 s on 4 vCPUs (AMD EPYC).", "Together these used 4.3 vCPU-minutes."]}}